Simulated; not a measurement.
{"formula": "Y4AuGa3", "space_group": "Pmm2", "property": "plasma frequency and Fermi velocity", "method": {"name": "r²SCAN", "program": "The DFT code and BoltzTraP2 26.3.1", "known_error": "In our tests on 28 metals, its plasma frequencies missed the measured ones by 13% in the median and were mostly too high, most of all in the magnets Fe and FeSn, at 1.7 and 2.6 times the measured."}, "notes": ["BoltzTraP2 interpolated the bands from 480 irreducible k-points. The sums over the Fermi surface are at 300 K, without spin–orbit coupling. The plasma frequency is Drude's, unscreened. All electrons are taken to have one mean free path λ, which isn't calculated. Correlations that make electrons heavier are left out."], "structure": {"cell": {"a": 4.19, "b": 4.165, "c": 11.004}, "sites": [["Y", "1a", 0, 0, 0], ["Y", "1b", 0, 0.5, 0.2799], ["Y", "1c", 0.5, 0, 0.5016], ["Y", "1d", 0.5, 0.5, 0.7796], ["Au", "1a", 0, 0, 0.7237], ["Ga", "1b", 0, 0.5, 0.5558], ["Ga", "1c", 0.5, 0, 0.213], ["Ga", "1d", 0.5, 0.5, 0.0686]], "relaxed_in": "r²SCAN", "starting_structure": "a calculated one from the Alexandria database"}, "values": {"plasma_frequency_eV": 2.7, "rms_fermi_velocity_1e5_m_per_s": 3.4, "resistivity_times_mean_free_path_1e-16_ohm_m2": 25.0, "lowest_plasma_frequency_eV": 1.44, "highest_plasma_frequency_eV": 3.62, "resistivity_times_mean_free_path_along_best_axis_1e-16_ohm_m2": 14.7, "resistivity_times_mean_free_path_along_worst_axis_1e-16_ohm_m2": 63.0}, "ground_state": {"method": "r²SCAN", "program": "dft", "energy_above_hull_meV_per_atom": 33, "magnetic_order": "none"}, "notes_on_the_results": {"notes": ["The plasma frequency is 3.62 eV along a, 2.58 along b and 1.44 along c, with a root mean square of 2.70. On their own k-mesh, these sums have 0.58 states per eV and atom at the Fermi level.", "The resistivity times λ is 14.7 × 10⁻¹⁶ Ω m² along a, 27.6 along b and 63.0 along c, with a harmonic mean of 25.0."]}, "run_times": {"this_property": ["r²SCAN single point with band energies (8 atoms, 240 k-points, bands at 82 k-points): 34 s on 4 vCPUs (AMD EPYC).", "r²SCAN single point with band energies, 4 runs (8 atoms, 240 k-points): from 11 s (bands at 203 k-points) to 22 s (bands at 320 k-points) on 16 vCPUs (AMD EPYC), summing to 73 s.", "BoltzTraP2, band interpolation and Boltzmann transport, 3 runs (8 atoms): from 3 s (8 bands, 82 irreducible k-points) to 5 s (9 bands, 480 irreducible k-points) on 4 vCPUs (Intel Xeon), summing to 12 s.", "Together these used 23 vCPU-minutes."]}}